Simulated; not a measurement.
{"formula": "C12H24Br2N6S3Zn", "space_group": "R3", "property": "band gap", "method": {"name": "HSE06, without phonons or spin–orbit coupling, but for the values that name the coupling", "program": "dft", "known_error": "In our tests on crystals of molecules or rare-gas atoms, HSE06's gap was 2 to 4.6 eV narrower than our G₀W₀'s and 3.8 narrower than one measured band gap, though 0.3 above one edge of absorption."}, "notes": ["Coordinates of k are in the reciprocal axes of the conventional cell."], "structure": {"cell": {"a": 11.259, "c": 14.097}, "sites": [["N", "9b", 0.0111, 0.7615, 0], ["N", "9b", 0.1045, 0.7318, 0.4121], ["H", "9b", -0.0166, 0.3768, 0.8133], ["H", "9b", 0.0563, 0.6047, 0.1068], ["H", "9b", 0.0541, 0.4628, 0.6448], ["H", "9b", 0.0864, 0.203, 0.2615], ["H", "9b", 0.1673, 0.6895, 0.6236], ["H", "9b", 0.1766, 0.6868, 0.8389], ["H", "9b", 0.1974, 0.752, 0.4366], ["H", "9b", 0.2021, 0.7747, 0.0139], ["Zn", "3a", 0, 0, 0.6179], ["C", "9b", 0.0164, 0.5123, 0.6935], ["C", "9b", 0.0336, 0.6228, 0.3573], ["C", "9b", 0.0394, 0.4846, 0.7939], ["C", "9b", 0.088, 0.8735, 0.1901], ["S", "9b", 0.0904, 0.2322, 0.6478], ["Br", "3a", 0, 0, 0.4414], ["Br", "3a", 0, 0, 0.8695]], "relaxed_in": "r²SCAN+rVV10", "starting_structure": "a measured one from the Crystallography Open Database"}, "values": {"band_gap_eV": 5.32, "gap_type": "direct", "valence_top_at": "zone-boundary point k = (0, 0, 1.5)", "conduction_bottom_at": "zone-boundary point k = (0, 0, 1.5)", "least_direct_gap_eV": 5.32, "band_gap_with_spin_orbit_eV": 5.3}, "ground_state": {"method": "r²SCAN+rVV10", "program": "dft", "energy_above_hull_meV_per_atom": 180, "band_gap_eV": 4.44, "magnetic_order": "none"}, "notes_on_the_results": {"notes": ["The valence bands are as high at the zone-boundary point k = (0.5, 0, 0.5), to within 0.01 eV.", "The gap with spin–orbit coupling is HSE06's, less the 0.02 eV that the coupling takes from the gap in r²SCAN on this structure."]}, "run_times": {"this_property": ["HSE06 single point with band energies (48 atoms, 3×3×3 k-mesh, bands at 4 k-points): 89 s on 16 vCPUs (AMD EPYC).", "r²SCAN single point, 2 runs (48 atoms): 8 s (3×3×3 k-mesh) and 12 s (81 k-points) on 16 vCPUs (AMD EPYC).", "r²SCAN single point with band energies, 2 runs (48 atoms, 3×3×3 k-mesh): 19 s (bands at 36 k-points) and 23 s (bands at 52 k-points) on 16 vCPUs (AMD EPYC).", "r²SCAN+SOC single point with band energies (48 atoms, 3×3×3 k-mesh, with a search for the band edges over many further k-points): 62 s on 16 vCPUs (AMD EPYC).", "Together these used 57 vCPU-minutes.", "Of these, the runs added for a study of the band edges with spin–orbit coupling (methods run: r²SCAN, r²SCAN+SOC) used 33 vCPU-minutes.", "A calculation may also rest on runs that weren't added for it."]}}